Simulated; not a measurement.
{"formula": "Ca2V(HPO4)2(PO4)·H2O", "space_group": "C2/c", "property": "electronic permittivity and Born charges", "method": {"name": "HSE06 perturbation theory, with the ions held, on the structure from r²SCAN+U (U = 1 eV on V), in its magnetic order", "program": "dft", "known_error": "In our tests of HSE06 on 15 magnetic insulators, beside four in which it gave no value or didn't finish, the electronic permittivity was typically 6% from the measured one, and no crystal's mean error was much over 10%, except in two compounds of Eu, whose values were 20 and 51% too high, but no tested crystal was molecular or hydrogen-bonded."}, "notes": ["The indices and the reflectance, at normal incidence, hold well below the gap and above the vibrations, and the polarisability is by Clausius and Mossotti's relation. A single permittivity is a mean over directions, and the single index and the reflectance follow from the mean electronic permittivity. The principal indices are listed lowest first, and the birefringence is their spread.", "Tensors have x along a and y in the plane of a and b, and a Born tensor is that of the atom at its site's listed position, with a row for each direction of the field. An element's sites are numbered in the structure's order.", "The structure's stability wasn't tested in HSE06.", "The remaining notes are on the crystal's structure and ground state.", "In our tests on oxides, the gap in r²SCAN with a U missed measured ones by 0.5 eV on average, and was about as often too wide as too narrow.", "r²SCAN+U can choose the wrong magnetic order, or give one to a crystal that really has none."], "caution": "The crystal's structure or ground state is in some doubt; see the notes after the results.", "values": {"electronic_permittivity": 2.75, "refractive_index": 1.66, "principal_refractive_indices": [1.639, 1.66, 1.679], "birefringence": 0.04, "reflectance_below_the_gap": 0.062, "electronic_polarisability_Å3_per_formula_unit": 21.4, "electronic_permittivity_tensor": [[2.69, 0, 0.01], [0, 2.76, 0], [0.01, 0, 2.82]], "born_charges_e": [{"site": "Ca", "mean": 2.49, "tensor": [[2.56, 0, 0.04], [-0.14, 2.59, -0.1], [0.05, -0.06, 2.32]]}, {"site": "V", "mean": 3.6, "tensor": [[2.82, -0.24, 0.43], [0.24, 3.74, -0.28], [0.03, 0.12, 4.25]]}, {"site": "H1", "mean": 0.55, "tensor": [[0.83, 0.14, -0.13], [0.16, 0.31, -0.08], [-0.11, -0.08, 0.51]]}, {"site": "H2", "mean": 0.71, "tensor": [[0.79, 0.48, -0.27], [0.32, 0.75, -0.3], [-0.23, -0.37, 0.59]]}, {"site": "P1", "mean": 3.7, "tensor": [[3.31, 0, 0.04], [0, 3.75, 0], [0.81, 0, 4.04]]}, {"site": "P2", "mean": 3.55, "tensor": [[3.25, -0.37, -0.1], [-0.01, 3.42, 0.18], [-0.18, -0.12, 3.98]]}, {"site": "O1", "mean": -1.06, "tensor": [[-1.22, 0, 0.07], [0, -0.85, 0], [0.02, 0, -1.1]]}, {"site": "O2", "mean": -1.74, "tensor": [[-1.96, 0.42, -0.32], [0.36, -1.71, 0.52], [-0.34, 0.64, -1.55]]}, {"site": "O3", "mean": -1.79, "tensor": [[-1.79, -0.38, 0.28], [-0.48, -1.72, 0.58], [0.14, 0.51, -1.86]]}, {"site": "O4", "mean": -1.7, "tensor": [[-1.51, -0.22, 0.02], [-0.29, -2.15, -0.3], [0.01, -0.26, -1.45]]}, {"site": "O5", "mean": -1.42, "tensor": [[-1.97, -0.18, 0.45], [-0.23, -1.14, 0.06], [0.48, 0.11, -1.14]]}, {"site": "O6", "mean": -1.93, "tensor": [[-1.59, 0.47, -0.46], [0.41, -2.1, 0.87], [-0.56, 0.91, -2.11]]}, {"site": "O7", "mean": -1.85, "tensor": [[-1.06, 0.15, 0.22], [0.1, -1.59, -0.66], [0.31, -0.62, -2.89]]}]}, "structure": {"cell": {"a": 7.499, "b": 15.507, "c": 9.109, "beta": 113.15}, "sites": [["Ca", "8f", 0.2277, 0.0089, 0.937], ["V", "4c", 0.25, 0.25, 0], ["H", "8f", 0.0785, 0.1362, 0.2115], ["H", "8f", 0.1156, 0.3052, 0.4521], ["P", "4e", 0, 0.6035, 0.25], ["P", "8f", 0.1714, 0.1515, 0.6507], ["O", "4e", 0, 0.0998, 0.25], ["O", "8f", 0.0396, 0.2238, 0.5524], ["O", "8f", 0.0357, 0.452, 0.6272], ["O", "8f", 0.0874, 0.0606, 0.6194], ["O", "8f", 0.1571, 0.3558, 0.4083], ["O", "8f", 0.1869, 0.3433, 0.8416], ["O", "8f", 0.2524, 0.334, 0.1683]], "relaxed_in": "r²SCAN+U (U = 1 eV on V)", "starting_structure": "a measured one from the Crystallography Open Database"}, "ground_state": {"method": "r²SCAN+U", "program": "dft", "energy_above_hull_meV_per_atom": 6, "magnetic_order": "ferromagnetic", "kind_of_order_is_decided_in_this_method": false}, "notes_on_the_results": {"notes": ["The remaining notes are on the crystal's structure and ground state.", "The magnetic order is undecided, since the lowest states are too close to rank with confidence."]}, "run_times": {"this_property": ["HSE06 single point (46 atoms, 12 k-points, spin-polarised): 20 min on 16 vCPUs (Intel Xeon).", "HSE06 DFPT permittivity and Born charges with their ground state (46 atoms, 12 k-points, further k-points of its own for the field's response, spin-polarised): 15 min on 32 vCPUs (Intel Xeon).", "Together these used 14 vCPU-hours."]}}